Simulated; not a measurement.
{"formula": "Ag2Au8Zn", "space_group": "C2/m", "property": "Mössbauer parameters", "of": {"nucleus": "197Au"}, "method": {"name": "r²SCAN", "program": "dft", "known_error": "Those of linear gold(I) were 11 to 38% too small, and those of square-planar gold(III) up to 1.9 mm/s off, most of all where the measured one is near zero."}, "notes": ["Spin–orbit coupling is left out, which can move the gradients at and beside Au. In our tests it moved some heavy elements' by next to nothing, and Bi's in Bi₂Se₃ by over half.", "Where the asymmetry is near 1, the signs and Vzz's axis say little."], "caution": "Some of these results are doubtful; see the notes after them.", "structure": {"cell": {"a": 14.741, "b": 4.107, "c": 6.472, "beta": 105.27}, "sites": [["Ag", "4i", 0.2754, 0, 0.3676], ["Au", "4i", 0.0896, 0, 0.4402], ["Au", "4i", 0.1798, 0, 0.9095], ["Au", "4i", 0.3651, 0, 0.8243], ["Au", "4i", 0.4548, 0, 0.2695], ["Zn", "2a", 0, 0, 0]], "relaxed_in": "r²SCAN", "starting_structure": "a calculated one from the Alexandria database"}, "values": {"sites": {"Au1": {"isomer_shift_mm_per_s": null, "quadrupole_splitting_mm_per_s": -0.46, "Vzz_1e21_V_per_m2": -3.85, "asymmetry": 0.94, "Vzz_axis": "along b"}, "Au2": {"isomer_shift_mm_per_s": null, "quadrupole_splitting_mm_per_s": -0.51, "Vzz_1e21_V_per_m2": -4.27, "asymmetry": 0.89, "Vzz_axis": "along b"}, "Au3": {"isomer_shift_mm_per_s": null, "quadrupole_splitting_mm_per_s": -0.86, "Vzz_1e21_V_per_m2": -7.9, "asymmetry": 0.42, "Vzz_axis": "at 43° to its shortest bond (to Au)"}, "Au4": {"isomer_shift_mm_per_s": null, "quadrupole_splitting_mm_per_s": -0.71, "Vzz_1e21_V_per_m2": -6.57, "asymmetry": 0.33, "Vzz_axis": "at 38° to its shortest bond (to Au)"}}}, "ground_state": {"method": "r²SCAN", "program": "dft", "energy_above_hull_meV_per_atom": 13, "magnetic_order": "none"}, "notes_on_the_results": {"notes": ["The parameters are for atoms at rest. Velocities are for the γ ray of 77.3 keV. The splitting has the sign of eQVzz, for the ground level's tabulated quadrupole moment Q of +547 mb (Stone, IAEA, INDC(NDS)-0833, 2021). A site's number counts its element's sites in the structure's order.", "At Au1 the isomer shift comes out as +0.09 mm/s.", "At Au1, a coarser mesh of k-points changes the quadrupole splitting by 0.03 mm/s.", "At Au2 the isomer shift comes out as −0.02 mm/s.", "At Au2, a coarser mesh of k-points changes the quadrupole splitting by 0.04 mm/s.", "At Au3 the isomer shift comes out as +0.23 mm/s.", "At Au4 the isomer shift comes out as −0.07 mm/s.", "By Löwdin's projections in the DFT code, Au2's d orbitals hold 9.78 electrons, and dxy + dx²−y² − (dxz + dyz)/2 − dz² is 0.00, with z along the axis of Vzz; Au3's d orbitals hold 9.79 electrons, and dxy + dx²−y² − (dxz + dyz)/2 − dz² is +0.01, with z along the axis of Vzz; Au4's d orbitals hold 9.78 electrons, and dxy + dx²−y² − (dxz + dyz)/2 − dz² is +0.01, with z along the axis of Vzz. These counts move charge from anions to cations, so they compare only between sites with like neighbours, and to about 0.03 electron. A positive imbalance makes Vzz more positive, but uneven p orbitals, which aren't counted, often outweigh it.", "The isomer shift is against a source in Pt, from the density at the nucleus by a straight line that is fitted to the measured shifts of 12 sites. It misses those by nearly a fifth of their range, so the shift isn't given as a value."]}, "run_times": {"this_property": ["r²SCAN single point with electric field gradients (11 atoms, 1,080 k-points): 36 s on 16 vCPUs (Intel Xeon).", "r²SCAN single point with electric field gradients on a coarser k-mesh as a check (11 atoms, 450 k-points): 34 s on 4 vCPUs (Intel Xeon).", "r²SCAN single point (11 atoms, 512 k-points): 24 s on 16 vCPUs (AMD EPYC).", "Together these used 18 vCPU-minutes."]}}